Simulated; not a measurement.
{"formula": "TmNi4P2", "space_group": "P4_2/mnm", "property": "orbital make-up of the electronic states", "method": {"name": "r²SCAN, with Löwdin's projections of the states", "program": "our DFT code", "known_error": "In our tests on 61 crystals, our DFT code and VASP agreed within 0.05 eV on a centre and 1 point on a share nine times in ten, but another choice of orbitals often changes a share by 10 to 60% of itself, and typically moves a centre by 0.1 eV, or by 0.3 for an early metal's d and 0.7 for a metal's p."}, "notes": ["Our DFT code projects the states on free atoms' orbitals, made orthogonal by Löwdin's method, and our own script averages over energy, so counts and shares are approximate.", "A shell's centre is the mean energy of the middle 80% of its filled states, over all its element's atoms, and its marks are the means around their 10% and 90% points. Its count includes its share of the bonds, so a formally empty shell has one too.", "Energies are from the Fermi level, and states are counted down to −12 eV, or −17 for Tm 5d and P 3p. A shell may have gaps between its marks, so its centre is a mean and needn't be a level. Weight in a distant band can pull a mark far out, and the centre too.", "Densities of states are of both spins, and are converged to about 5%, except beside narrow peaks and in dips. Those at the Fermi level are averaged over about 0.1 eV, so beside a steep edge they take in its tail.", "The rest of the states lies in shells that aren't named, such as most elements' outer s, or in no orbital, as between the atoms. Most metals' empty p shells aren't projected on, so their neighbours' counts and shares take in part of that weight.", "The d shell of Tm is wide enough to take in part of the neighbours' states, so its weight in the filled states and at the Fermi level can be too high.", "The remaining notes are on the crystal's structure and ground state.", "Tm is calculated as trivalent, with its 4f electrons held in the core, so their moment and levels are left out. Its PAW file is pslibrary's, regenerated with an added f projector that was set by agreement with VASP."], "structure": {"cell": {"a": 7.014, "c": 3.551}, "sites": [["Tm", "2a", 0, 0, 0], ["Ni", "8i", 0.1651, 0.5832, 0], ["P", "4f", 0.2795, 0.2795, 0]], "relaxed_in": "r²SCAN", "starting_structure": "a calculated one from the Materials Project"}, "values": {"filled_shells": {"Tm 5d": {"electrons_per_atom": 2.5, "centre_eV": null, "lower_mark_eV": null, "upper_mark_eV": -0.7}, "Ni 3d": {"electrons_per_atom": 8.8, "centre_eV": -2.23, "lower_mark_eV": -4.2, "upper_mark_eV": -0.8}, "P 3p": {"electrons_per_atom": 3.8, "centre_eV": -5.16, "lower_mark_eV": -7.1, "upper_mark_eV": -1.7}}, "states_at_the_fermi_level_per_eV_per_atom": 0.68, "mean_states_per_eV_per_atom_in_ranges_from_the_fermi_level": {"−1.5 to 0 eV": 1.14, "−0.3 to 0 eV": 0.66, "0 to 0.3 eV": 0.7, "0 to 1.5 eV": 0.4}, "shares_at_the_fermi_level_percent": {"Ni 3d": 68, "P 3p": 16, "Tm 5d": 10, "the rest": 5}, "states_at_the_fermi_level_per_eV_per_atom_of_its_element": {"Tm 5d": 0.5, "Ni 3d": 0.81, "P 3p": 0.38}}, "ground_state": {"method": "r²SCAN", "program": "our DFT code", "energy_above_hull_meV_per_atom": 0, "magnetic_order_without_4f_moments": "none"}, "notes_on_the_results": {"notes": ["Part of Tm 5d lies far down, among the s bands, which pull its lower mark down to −10.4 eV, and can pull its centre too, which comes out at −3.83 eV, so neither is given as a value.", "Within 1.5 eV of the Fermi level the density of states, per eV and atom and averaged over about 0.1 eV, is highest (1.92) at −1.15 eV. Within 1.5 eV of the Fermi level it is lowest (0.17) at +0.75 eV."]}, "run_times": {"this_property": ["Our DFT code, r²SCAN single point with density of states (14 atoms, 250 k-points, 1,900-point k-mesh for the density of states): 28 s on 16 vCPUs (AMD EPYC)."]}}